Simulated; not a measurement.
{"title": "Diffusion of Ca through OsAl, by Os vacancies", "series": ["Ca in intermetallic compounds, on a host atom's site", "Guests in OsAl, on the Os site"], "method": "Plane-wave PAW DFT in our DFT code, in a neutral periodic cell of the ideal crystal, of fixed size, at 0 K, with no zero-point energy or spin–orbit coupling. The learned potential PET-MAD-S 1.6 proposed starting structures, and gives none of the values. r²SCAN relaxed them with quicker settings: a 2×2×2 k-mesh, a smearing of 0.2 eV, coarser grids, larger cores for a host's late metals, and plane waves that fade out around 390 eV. r²SCAN's energies are single points at those structures, on a 5×5×5 mesh (interpolated from a coarser one) with that cutoff at 570 eV and a search for lower electronic and magnetic states, and are extrapolated from a smearing of 0.1 eV to none. PBEsol, RPBE and optB86b-vdW gave single points on the coarse mesh, with spin only where r²SCAN has moments and with those structures stretched to each one's own lattice, and take r²SCAN's correction for the mesh.", "search": "The potential found 6 forms and tried 29 paths between them. r²SCAN then made 7 relaxations, screened the saddles that could matter by single points, and made 2 climbing-image elastic bands, from bent starts. No saddle's vibrations were calculated. The search allows one vacancy, within 5.4 Å of the guest, and at most one host atom on a wrong site, so it leaves out clusters of vacancies. This is diffusion through the perfect lattice, while in a real film grain boundaries are often much faster.", "definitions": "The migration barrier is the highest saddle of the lowest path found on which the guest can travel without end, over the defect's lowest form. The pair has to travel as a whole, so the vacancy must also get round the guest, or leave it and come back. A binding energy is positive where the two attract. The activation energies are the highest saddle over the lone guest on its site, with and without the cost of making the vacancy, and hold at low temperature while few guests are paired. But where a vacancy costs less than the binding energy, most guests on these sites are paired in equilibrium, so the one with equilibrium vacancies counts from the pair, and equals the migration barrier. Clusters aren't allowed for. A guest that prefers another sort of site has to pay that difference too. A removed host atom goes to a reservoir at either of two limits. Each is where the host meets that pure element (hexagonal close-packed Os; face-centred cubic Al) or, if that comes first, where the other element's vacancies cost nothing. Each method has its own limits, which are named as in r²SCAN. These are outer bounds, which ignore antisites, the host's other compounds and any that the guest would form. A relaxation volume is by how much the defect would swell a free crystal, and directions are on the conventional cell's three axes.", "known_errors": "Against measurements, the main method's activation energies with equilibrium vacancies, taken at a pure element's chemical potential or midway between the two and not at these records' narrower limits, were 51% off on average (2.25 eV, and at worst 101% too high, for Mo in MoSi₂) for 10 cases in TiC, ZrC, NbC, NiAl, MoSi₂, TiSi₂, CoSi₂ and TiN, and 9 were too high. That misses our mark for the values. The other functionals erred alike. The cell's size and the search's limits explain a part. The rest, which wasn't tested, is probably that real samples are off stoichiometry, and diffuse by clusters of defects or along boundaries. So diffusion in a real film may be many decades faster. The barrier wasn't checked apart from the other terms. In tests, a final mesh 1.6 times as dense moved 9 barriers by 0.01 eV on average (0.4% of their size, and 0.03 eV at most), and 21 vacancies' formation energies by 0.03 eV on average (1.4% of their size, and 0.13 eV at most). Cells of twice the size moved 14 barriers by 0.09 eV on average (3.0% of their size, and 0.39 eV at most), and 12 vacancies' formation energies by 0.07 eV on average (2.3% of their size, and 0.29 eV at most). VASP in our DFT code's place moved 7 barriers by 0.01 eV on average (0.3% of their size, and 0.02 eV at most), and 4 vacancies' formation energies by 0.01 eV on average (0.3% of their size, and 0.02 eV at most). The search can miss a lower path or form. Of 53 routes that a test searched again, twice as hard and with other potentials, 4 ended with a saddle or a resting form over 0.1 eV lower, and 2 with one that much higher, by up to 23% of the barrier. Binding energies are less sure in proportion. The denser mesh moved 7 of them by 0.03 eV on average (9% of their size, and 0.06 eV at most), and the larger cells moved 10 by 0.04 eV (10%, and 0.14 eV at most).", "doubts": ["Some of these results are doubtful; see the notes after them."], "host": {"name": "OsAl", "structure": "CsCl type", "space_group": "Pm-3m (221)", "r²SCAN lattice constants, Å": [2.998, 2.998, 2.998], "r²SCAN bulk modulus, GPa": 253, "supercell": "108 sites, at least 12.72 Å from their images", "formation energy, eV per atom": {"r²SCAN": -0.44, "PBEsol": -0.35, "RPBE": -0.36, "optB86b-vdW": -0.37}, "r²SCAN mean Bader charges, e": {"Os": -2.29, "Al": 2.29}, "r²SCAN chemical potentials, in eV from the pure elements'": {"Os-rich": {"Os": 0.0, "Al": -0.89}, "Al-rich": {"Os": -0.89, "Al": 0.0}}}, "values": {"migration barrier, eV": {"r²SCAN": 2.93, "PBEsol": 2.96, "RPBE": 2.73, "optB86b-vdW": 2.76}, "vacancy's formation energy, eV": {"against pure Os": {"r²SCAN": 1.46, "PBEsol": 1.39, "RPBE": 1.25, "optB86b-vdW": 1.36}, "Os-rich": {"r²SCAN": 1.46, "PBEsol": 1.39, "RPBE": 1.25, "optB86b-vdW": 1.36}, "Al-rich": {"r²SCAN": 0.57, "PBEsol": 0.69, "RPBE": 0.53, "optB86b-vdW": 0.63}}, "activation energy with equilibrium vacancies, eV": {"Os-rich": {"r²SCAN": 3.92, "PBEsol": 3.98, "RPBE": 3.58, "optB86b-vdW": 3.78}, "Al-rich": {"r²SCAN": 3.04, "PBEsol": 3.27, "RPBE": 2.86, "optB86b-vdW": 3.04}}, "binding energy of the lowest pair, eV": {"r²SCAN": 0.47, "PBEsol": 0.37, "RPBE": 0.4, "optB86b-vdW": 0.35}, "activation energy at a fixed concentration of vacancies, eV": {"r²SCAN": 2.46, "PBEsol": 2.59, "RPBE": 2.33, "optB86b-vdW": 2.41}, "r²SCAN binding energy of a pair 5.19 Å apart, partly with the quicker settings, eV": 0.05, "the path's highest hop that moves the guest": {"in which": "the guest moves 2.58 Å", "its top over the lowest pair, eV": {"r²SCAN": 0.74, "PBEsol": 0.73, "RPBE": 0.66, "optB86b-vdW": 0.72}}, "directions": "That barrier is for travel in all three dimensions.", "agreement": "r²SCAN, PBEsol, RPBE and optB86b-vdW put the migration barrier from 2.73 to 2.96 eV, a spread of 8% of r²SCAN's value."}, "rates": {"about": "Each is log₁₀ of a rate in s⁻¹, as ν exp(−E/kT) with that functional's energy. ν is 2.9 THz, the frequency in a sine-shaped well of the limiting hop's r²SCAN height, length and mass. That leaves out the entropy and the number of equivalent hops, which can add two or more decades, and an error of 0.1 eV is 0.75 decades at 400 °C.", "one pair's passages over the highest saddle": {"100 °C": {"r²SCAN": -27.1, "PBEsol": -27.5, "RPBE": -24.4, "optB86b-vdW": -24.9}, "400 °C": {"r²SCAN": -9.5, "PBEsol": -9.7, "RPBE": -7.9, "optB86b-vdW": -8.2}, "800 °C": {"r²SCAN": -1.3, "PBEsol": -1.4, "RPBE": -0.3, "optB86b-vdW": -0.5}}}, "the lowest form, in r²SCAN": {"form": "The guest is on a site of Os, 0.21 Å from its centre. Empty site: Os (2.8 Å from the guest).", "guest's nearest atoms' distances, Å": {"Al": [2.75, 2.75, 2.75, 2.75, 2.85, 2.85, 2.85, 2.85], "Os": [2.98, 2.98, 2.98, 2.98, 3.2]}, "guest's Bader charge, e": 1.15, "guest's Bader volume, Å³": 11.5, "guest's moment, μB": 0.0, "relaxation volume, Å³": 11.5, "atoms around the guest (x y z from it, Å)": "Al -1.69 -1.69 1.37; Al -1.69 1.69 1.37; Al 1.69 -1.69 1.37; Al 1.69 1.69 1.37; Al 1.58 1.58 -1.77; Al 1.58 -1.58 -1.77; Al -1.58 1.58 -1.77; Al -1.58 -1.58 -1.77; Os 0.00 2.97 -0.18; Os -2.97 0.00 -0.19; Os 0.00 -2.97 -0.18; Os 2.97 0.00 -0.18; Os 0.00 0.00 -3.20"}, "the highest saddle, in r²SCAN": {"on a hop in which": "an atom of Os moves 3.04 Å", "that atom's nearest atoms' distances, Å": {"Al": [2.4, 2.4, 2.42, 2.42]}, "guest's nearest atoms' distances, Å": {"Al": [2.71, 2.71, 2.75, 2.75, 2.84, 2.84, 2.84, 2.84], "Os": [2.96, 2.97, 3.03, 3.03, 3.11, 3.17]}, "guest's Bader charge, e": 1.14, "guest's Bader volume, Å³": 11.0, "guest's moment, μB": 0.0, "relaxation volume, Å³": 14.3, "atoms around the guest (x y z from it, Å)": "Al -1.79 1.23 -1.63; Al 1.78 1.24 -1.63; Al 1.67 1.44 1.64; Al -1.67 1.44 1.64; Al 1.61 -1.72 -1.58; Al -1.61 -1.72 -1.58; Al 1.56 -1.75 1.61; Al -1.56 -1.75 1.61; Os 0.00 -0.10 2.96; Os 0.00 -0.14 -2.97; Os 3.02 -0.19 0.05; Os -3.02 -0.19 0.05; Os 0.00 -3.11 -0.02; Os 0.00 2.85 -1.39"}, "path": {"about": "Energies here are r²SCAN's with the quicker settings, over form A, which is the lowest with the final ones. These hops can be repeated without end, and each round advances the guest by 2.12 Å along [0 1 1] on average.", "forms": {"A": {"energy, eV": 0.0, "form": "The guest is on a site of Os, 0.21 Å from its centre. Empty site: Os (2.8 Å from the guest)."}, "B": {"energy, eV": 0.41, "form": "The guest is on a site of Os, 0.02 Å from its centre. Empty site: Os (4.2 Å from the guest)."}}, "hops": [{"from": "A", "to": "B", "in which": "an atom of Os moves 3.04 Å", "top, eV": 3.06}, {"from": "B", "to": "A", "in which": "an atom of Os moves 3.04 Å", "top, eV": 3.06}, {"from": "A", "to": "A", "in which": "the guest moves 2.58 Å", "top, eV": 0.71}]}, "notes_on_the_results": {"doubts": ["A host atom's hop limits the path, and atoms can take wrong sites well under its top. Cycles with two host atoms on wrong sites weren't tried, so the barrier is an upper bound."]}, "run_times": ["r²SCAN relaxation of the perfect supercell, in our DFT code (108 atoms): 31 s on 16 vCPUs (AMD EPYC).", "r²SCAN single points at the full cutoff, on the fine mesh with a search for lower electronic states, and on the coarse mesh, in our DFT code, 6 runs (107 to 108 atoms): 37 to 45 s each on one H100.", "single points in PBEsol, RPBE, optB86b-vdW, in our DFT code, 4 runs (107 to 108 atoms): 16 to 19 s each on one H100.", "relaxations of a reference crystal or molecule in each functional, in our DFT code, 8 runs (1 to 4 atoms): 6 to 20 s each on 8 vCPUs (AMD EPYC, AMD EPYC 9755, Intel Xeon Platinum 8488C).", "a search for forms and paths with the learned potential PET-MAD-S 1.6, which only proposes structures (107 atoms): 310 s on 8 vCPUs (AMD EPYC).", "a stretch of the search for the lowest path, which is many r²SCAN relaxations and elastic bands, in our DFT code (107 atoms): 38 s on one H100.", "a search for single sites' forms with the learned potential PET-MAD-S 1.6, which only proposes structures, 2 runs (107 to 108 atoms): 52 to 306 s each on 4 vCPUs (Intel Xeon).", "r²SCAN relaxations of one site, in our DFT code, 2 runs (107 to 108 atoms): 28 to 53 s each on 8 vCPUs (AMD EPYC, AMD EPYC 9755)."]}